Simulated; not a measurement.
{"formula": "ScPd2Sb", "space_group": "Pmmn", "property": "orbital make-up of the electronic states", "method": {"name": "r²SCAN, with Löwdin's projections of the states", "program": "our DFT code", "known_error": "In our tests on 61 crystals, our DFT code and VASP agreed within 0.05 eV on a centre and 1 point on a share nine times in ten, but another choice of orbitals often changes a share by 10 to 60% of itself, and typically moves a centre by 0.1 eV, or by 0.3 for an early metal's d and 0.7 for a metal's p."}, "notes": ["Our DFT code projects the states on free atoms' orbitals, made orthogonal by Löwdin's method, and our own script averages over energy, so counts and shares are approximate.", "A shell's centre is the mean energy of the middle 80% of its filled states, over all its element's atoms, and its marks are the means around their 10% and 90% points. Its count includes its share of the bonds, so a formally empty shell has one too.", "Energies are from the Fermi level, and states are counted down to −12 eV, or −17 for Sc 3d, Sb 5s and Sb 5p. A shell may have gaps between its marks, so its centre is a mean and needn't be a level. Weight in a distant band can pull a mark far out, and the centre too.", "Densities of states are of both spins, and are converged to about 5%, except beside narrow peaks and in dips. Those at the Fermi level are averaged over about 0.1 eV, so beside a steep edge they take in its tail.", "The rest of the states lies in shells that aren't named, such as most elements' outer s, or in no orbital, as between the atoms. Most metals' empty p shells aren't projected on, so their neighbours' counts and shares take in part of that weight.", "The d shell of Sc is wide enough to take in part of the neighbours' states, so its weight in the filled states and at the Fermi level can be too high.", "These states are calculated without spin–orbit coupling, which would split Sb 5p."], "values": {"filled_shells": {"Sc 3d": {"electrons_per_atom": 1.8, "centre_eV": -2.87, "lower_mark_eV": -6.3, "upper_mark_eV": -0.6}, "Pd 4d": {"electrons_per_atom": 9.4, "centre_eV": -3.55, "lower_mark_eV": -5.2, "upper_mark_eV": -1.9}, "Sb 5s": {"electrons_per_atom": 1.5, "centre_eV": -10.52, "lower_mark_eV": -11.3, "upper_mark_eV": -4.7}, "Sb 5p": {"electrons_per_atom": 3.7, "centre_eV": -4.12, "lower_mark_eV": -6.2, "upper_mark_eV": -0.9}}, "states_at_the_fermi_level_per_eV_per_atom": 0.12, "mean_states_per_eV_per_atom_in_ranges_from_the_fermi_level": {"−1.5 to 0 eV": 0.45, "−0.3 to 0 eV": 0.1, "0 to 0.3 eV": 0.18, "0 to 1.5 eV": 0.57}, "shares_at_the_fermi_level_percent": {"Sc 3d": 44, "Pd 4d": 21, "Sb 5p": 13, "Sb 5s": 5, "the rest": 17}, "states_at_the_fermi_level_per_eV_per_atom_of_its_element": {"Sc 3d": 0.21, "Pd 4d": 0.051, "Sb 5s": 0.023, "Sb 5p": 0.064}}, "structure": {"origin_choice": 2, "cell": {"a": 4.822, "b": 5.976, "c": 4.91}, "sites": [["Sc", "2a", 0.25, 0.25, 0.2052], ["Pd", "4e", 0.25, 0.0031, 0.686], ["Sb", "2b", 0.25, 0.75, 0.207]], "relaxed_in": "r²SCAN", "starting_structure": "a calculated one from the Alexandria database"}, "ground_state": {"method": "r²SCAN", "program": "our DFT code", "energy_above_hull_meV_per_atom": 78, "magnetic_order": "none"}, "notes_on_the_results": {"notes": ["Within 1.5 eV of the Fermi level the density of states, per eV and atom and averaged over about 0.1 eV, is highest (1.04) at +1.35 eV. Within 1.5 eV of the Fermi level it is lowest (0.084) at −0.10 eV."]}, "run_times": {"this_property": ["Our DFT code, r²SCAN single point with density of states (8 atoms, 336 k-points, 2,156-point k-mesh for the density of states): 24 s on 16 vCPUs (AMD EPYC)."]}}